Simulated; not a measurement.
{"formula": "CsKAsP2", "space_group": "Fmmm", "property": "refractive index and optical absorption", "method": {"name": "r²SCAN+rVV10 by independent particles, moved to HSE06's gap, without excitons, local fields, phonons or spin–orbit coupling", "program": "dft", "known_error": "In our tests on 54 crystals with direct gaps over 1.2 eV, it missed the refractive index measured below the gap by 3% on average, while Abbe numbers were about a quarter too high, and absorption near the edge was often only half the measured."}, "notes": ["Local fields, which are strong in a molecule or a molecular ion, would lower the index most along its bonds, and can halve the birefringence.", "The onsets share the error of HSE06's gap. In our tests on 150 semiconductors to which it gave 1 to 4 eV, HSE06 missed the measured gap by 0.3 eV on average, and was up to about 1 eV too narrow in ionic ones.", "Coordinates of k are in the reciprocal axes of the conventional cell."], "caution": "The crystal's structure or ground state is in some doubt; see the notes after the results.", "structure": {"cell": {"a": 9.805, "b": 9.778, "c": 13.019}, "sites": [["Cs", "8h", 0, 0.2064, 0], ["K", "8f", 0.25, 0.25, 0.25], ["As", "8i", 0, 0, 0.3244], ["P", "16n", 0.197, 0, 0.4177]], "relaxed_in": "r²SCAN+rVV10", "starting_structure": "a calculated one from the Open Quantum Materials Database"}, "values": {"refractive_index_at_long_wavelengths": 2.64, "electronic_permittivity": 6.95, "refractive_index_at_589_nm": 2.75, "refractive_index_at_589_nm_by_polarisation": {"along a": 2.39, "along b": 2.09, "along c": 3.78}, "birefringence_at_long_wavelengths": 0.741, "birefringence_at_589_nm": 1.695, "abbe_number": null, "onset_of_direct_absorption_at_1_per_μm_eV": 1.61, "onset_above_band_gap_eV": 0.33, "onset_of_direct_absorption_at_10_per_μm_eV": 1.76, "direct_absorption_at_589_nm_per_μm": 33, "efficiency_of_an_ideal_solar_cell_0.5_μm_thick_by_direct_absorption_percent": 23.2}, "ground_state": {"method": "r²SCAN+rVV10", "program": "dft", "energy_above_hull_meV_per_atom": 6, "magnetic_order": "none"}, "notes_on_the_results": {"notes": ["Every transition is moved up by 0.38 eV, which makes the least direct gap 1.28 eV, as in HSE06. That is also its band gap.", "The transition across r²SCAN+rVV10's least direct gap, at the zone-boundary point k = (0, 1, 0), is weak: its Kane energy 2|p|²/m is 0.06 eV, as a mean over polarisations (0.00 along a, 0.17 along b and 0.00 along c). The first transition at that point whose mean Kane energy is 1 eV or more lies 2.04 eV higher.", "Direct absorption that is under 1 per μm, but can still matter in a thick piece, begins at the least direct gap of 1.28 eV.", "Some polarisation reaches 1 per μm at 1.60 eV, and at 1.79 eV all of them do, a spread of 0.19 eV. By axis, it is first reached at 1.60 eV along a, 1.79 eV along b and 1.74 eV along c.", "Up to 8 eV, the mean ε₂, smoothed by 0.1 eV, has peaks of 9.0 at 2.0 eV, 8.1 at 5.6 eV and 5.7 at 7.3 eV.", "Light of 589 nm lies above the direct gap, so the index there is the real part of a complex one, which we haven't tested and which can change fast with the wavelength. The mean index doesn't rise from 656 nm to 486, where it is 3.56 and 1.63, so it has no Abbe number.", "Sunlight (AM1.5G) offers 36.3 mA/cm² above the band gap of 1.28 eV, of which a film 500 nm thick on a mirror, with no reflection at its front, absorbs 25.9. With only the radiative loss of a perfect absorber with that gap, a film's efficiency would be 23.2%.", "The remaining notes are on the crystal's structure and ground state.", "At its size, the gap in r²SCAN+rVV10 is typically 20 to 40% too narrow, by our tests, and can be under half the real one."]}, "run_times": {"this_property": ["HSE06 single point with band energies (10 atoms, 4×4×4 k-mesh, bands at 1 k-point): 16 s on 16 vCPUs (Intel Xeon).", "r²SCAN+rVV10 single point with independent-particle optics (10 atoms, 5×5×5 k-mesh, 98 bands, k·p interpolation between the k-points): 97 s on 4 vCPUs (Intel Xeon).", "r²SCAN+rVV10 single point with independent-particle optics (10 atoms, 5×5×5 k-mesh, 1 k-point for the optics, 17 empty bands): 54 s on 4 vCPUs (Intel Xeon).", "Together these used 14 vCPU-minutes."]}}